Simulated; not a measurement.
{"formula": "Ag2Cr3NbS8", "space_group": "P1", "property": "electric field gradients and quadrupole couplings", "method": {"name": "r²SCAN", "program": "dft", "known_error": "In our tests on 74 crystals, none a known magnet or with a U, 83 quadrupole couplings lay typically 10% from the measured ones, but small ones can be far off, and in four salts with nearly degenerate d orbitals Fe's Mössbauer splittings were mostly 1.6 to 3 times too large."}, "notes": ["The gradients are for atoms at rest. Vzz is the tensor's principal value of largest size. A coupling is the size of eQVzz/h, for the isotope's tabulated quadrupole moment Q (Stone, IAEA, INDC(NDS)-0833, 2021). A site's number counts its element's sites in the structure's order.", "The gradients are those of the magnetic state, whose order, uneven filling of the orbitals or slight distortion can give a site a gradient or an asymmetry that the structure's symmetry forbids. Where it makes a site's atoms differ, the largest is given. An NQR line leaves out the hyperfine field of that order, which would split it.", "The remaining notes are on the crystal's structure and ground state.", "r²SCAN can choose the wrong magnetic order, or give one to a crystal that really has none."], "caution": "Some of these results are doubtful; see the notes after them.", "values": {"sites": {"Ag1": {"Vzz_1e21_V_per_m2": -19.1, "asymmetry": 0.15}, "Ag2": {"Vzz_1e21_V_per_m2": -18.3, "asymmetry": 0.17}, "Ag3": {"Vzz_1e21_V_per_m2": -18.1, "asymmetry": 0.18}, "Ag4": {"Vzz_1e21_V_per_m2": -18.3, "asymmetry": 0.15}, "Cr1": {"Vzz_1e21_V_per_m2": -2.06, "asymmetry": 0.57, "isotope": "53Cr", "quadrupole_coupling_size_MHz": 7.46, "highest_NQR_line_MHz": 3.92}, "Cr2": {"Vzz_1e21_V_per_m2": 1.33, "asymmetry": 0.67, "isotope": "53Cr", "quadrupole_coupling_size_MHz": 4.83, "highest_NQR_line_MHz": 2.59}, "Cr3": {"Vzz_1e21_V_per_m2": 2.03, "asymmetry": 0.97, "isotope": "53Cr", "quadrupole_coupling_size_MHz": 7.35, "highest_NQR_line_MHz": 4.22}, "Cr4": {"Vzz_1e21_V_per_m2": 1.71, "asymmetry": 0.76, "isotope": "53Cr", "quadrupole_coupling_size_MHz": 6.21, "highest_NQR_line_MHz": 3.39}, "Cr5": {"Vzz_1e21_V_per_m2": 1.33, "asymmetry": 0.66, "isotope": "53Cr", "quadrupole_coupling_size_MHz": 4.84, "highest_NQR_line_MHz": 2.59}, "Cr6": {"Vzz_1e21_V_per_m2": -2.08, "asymmetry": 0.73, "isotope": "53Cr", "quadrupole_coupling_size_MHz": 7.54, "highest_NQR_line_MHz": 4.09}, "Nb1": {"Vzz_1e21_V_per_m2": 3.03, "asymmetry": 1.0, "isotope": "93Nb", "quadrupole_coupling_size_MHz": 23.4, "highest_NQR_line_MHz": 3.57}, "Nb2": {"Vzz_1e21_V_per_m2": 2.84, "asymmetry": 0.77, "Vzz_axis": "at 65° to its shortest bond (to S)", "isotope": "93Nb", "quadrupole_coupling_size_MHz": 22.0, "highest_NQR_line_MHz": 3.48}, "S1": {"Vzz_1e21_V_per_m2": 3.49, "asymmetry": 0.24, "isotope": "33S", "quadrupole_coupling_size_MHz": 5.85, "highest_NQR_line_MHz": 2.95}, "S2": {"Vzz_1e21_V_per_m2": 2.48, "asymmetry": 0.71, "isotope": "33S", "quadrupole_coupling_size_MHz": 4.16, "highest_NQR_line_MHz": 2.25}, "S3": {"Vzz_1e21_V_per_m2": -4.65, "asymmetry": 0.26, "isotope": "33S", "quadrupole_coupling_size_MHz": 7.81, "highest_NQR_line_MHz": 3.95}, "S4": {"Vzz_1e21_V_per_m2": 2.86, "asymmetry": 0.02, "isotope": "33S", "quadrupole_coupling_size_MHz": 4.8, "highest_NQR_line_MHz": 2.4}, "S5": {"Vzz_1e21_V_per_m2": 3.53, "asymmetry": 0.9, "isotope": "33S", "quadrupole_coupling_size_MHz": 5.92, "highest_NQR_line_MHz": 3.34}, "S6": {"Vzz_1e21_V_per_m2": -6.18, "asymmetry": 0.34, "isotope": "33S", "quadrupole_coupling_size_MHz": 10.4, "highest_NQR_line_MHz": 5.28}, "S7": {"Vzz_1e21_V_per_m2": 3.25, "asymmetry": 0.26, "isotope": "33S", "quadrupole_coupling_size_MHz": 5.45, "highest_NQR_line_MHz": 2.76}, "S8": {"Vzz_1e21_V_per_m2": -5.23, "asymmetry": 0.09, "isotope": "33S", "quadrupole_coupling_size_MHz": 8.78, "highest_NQR_line_MHz": 4.39}, "S9": {"Vzz_1e21_V_per_m2": -5.97, "asymmetry": 0.29, "isotope": "33S", "quadrupole_coupling_size_MHz": 10.0, "highest_NQR_line_MHz": 5.07}, "S10": {"Vzz_1e21_V_per_m2": 3.03, "asymmetry": 0.91, "isotope": "33S", "quadrupole_coupling_size_MHz": 5.08, "highest_NQR_line_MHz": 2.87}, "S11": {"Vzz_1e21_V_per_m2": 2.33, "asymmetry": 0.85, "isotope": "33S", "quadrupole_coupling_size_MHz": 3.91, "highest_NQR_line_MHz": 2.18}, "S12": {"Vzz_1e21_V_per_m2": -2.6, "asymmetry": 0.94, "isotope": "33S", "quadrupole_coupling_size_MHz": 4.37, "highest_NQR_line_MHz": 2.49}, "S13": {"Vzz_1e21_V_per_m2": 2.6, "asymmetry": 0.87, "isotope": "33S", "quadrupole_coupling_size_MHz": 4.37, "highest_NQR_line_MHz": 2.44}, "S14": {"Vzz_1e21_V_per_m2": 3.24, "asymmetry": 0.37, "isotope": "33S", "quadrupole_coupling_size_MHz": 5.44, "highest_NQR_line_MHz": 2.78}, "S15": {"Vzz_1e21_V_per_m2": -3.42, "asymmetry": 0.74, "isotope": "33S", "quadrupole_coupling_size_MHz": 5.73, "highest_NQR_line_MHz": 3.12}, "S16": {"Vzz_1e21_V_per_m2": -2.77, "asymmetry": 0.83, "isotope": "33S", "quadrupole_coupling_size_MHz": 4.65, "highest_NQR_line_MHz": 2.58}}}, "structure": {"cell": {"a": 6.048, "b": 6.917, "c": 14.609, "alpha": 102, "beta": 102.31, "gamma": 90.41}, "sites": [["Ag", "1a", 0, 0, 0], ["Ag", "1a", 0.0779, 0.6105, 0.5046], ["Ag", "1a", 0.2553, 0.3705, 0.0052], ["Ag", "1a", 0.8432, 0.9842, 0.5005], ["Cr", "1a", 0.1596, 0.5702, 0.7532], ["Cr", "1a", 0.1603, 0.082, 0.7509], ["Cr", "1a", 0.2047, 0.4287, 0.2525], ["Cr", "1a", 0.6616, 0.8172, 0.748], ["Cr", "1a", 0.6956, 0.1663, 0.2512], ["Cr", "1a", 0.7069, 0.6799, 0.2496], ["Nb", "1a", 0.2539, 0.907, 0.2554], ["Nb", "1a", 0.6151, 0.3448, 0.7543], ["S", "1a", 0.0388, 0.3667, 0.8481], ["S", "1a", 0.0418, 0.866, 0.8415], ["S", "1a", 0.2627, 0.2835, 0.6455], ["S", "1a", 0.2768, 0.7841, 0.6601], ["S", "1a", 0.4226, 0.2224, 0.351], ["S", "1a", 0.4391, 0.7149, 0.3588], ["S", "1a", 0.4885, 0.3845, 0.1604], ["S", "1a", 0.4897, 0.875, 0.1448], ["S", "1a", 0.5394, 0.6295, 0.8572], ["S", "1a", 0.5449, 0.1106, 0.8479], ["S", "1a", 0.779, 0.033, 0.6587], ["S", "1a", 0.7833, 0.5274, 0.6548], ["S", "1a", 0.9112, 0.4648, 0.3414], ["S", "1a", 0.9229, 0.9673, 0.3462], ["S", "1a", 0.9866, 0.6343, 0.1548], ["S", "1a", 0.9884, 0.1361, 0.162]], "relaxed_in": "r²SCAN", "starting_structure": "a calculated one from the Alexandria database"}, "ground_state": {"method": "r²SCAN", "program": "dft", "energy_above_hull_meV_per_atom": 19, "magnetic_order": "antiferromagnetic"}, "notes_on_the_results": {"notes": ["By Löwdin's projections, Nb1's d orbitals hold 3.76 electrons, and dxy + dx²−y² − (dxz + dyz)/2 − dz² is +0.01, with z along the axis of Vzz; Nb2's d orbitals hold 3.75 electrons, and dxy + dx²−y² − (dxz + dyz)/2 − dz² is +0.01, with z along the axis of Vzz. These counts move charge from anions to cations, so they compare only between sites with like neighbours, and to about 0.03 electron. A positive imbalance makes Vzz more positive, but uneven p orbitals, which aren't counted, often outweigh it.", "Where the asymmetry is near 1, Vzz's sign and axis say little.", "The remaining notes are on the crystal's structure and ground state.", "Another structure of this formula, one from the Materials Project in space group C2, lies 7 meV per atom below the crystal.", "Without a U, the gap in r²SCAN of a compound with moments on an open d shell can be several times too narrow."]}, "run_times": {"this_property": ["r²SCAN single point with electric field gradients (56 atoms, 36 k-points, spin-polarised): 5.0 min on 16 vCPUs (Intel Xeon).", "r²SCAN single point (56 atoms, 36 k-points, spin-polarised): 4.1 min on 16 vCPUs (AMD EPYC).", "Together these used 2.4 vCPU-hours."]}}